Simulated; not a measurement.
{"material": "monolayer BiOBr on Pt(100)", "family": "contacts to monolayer semiconductors", "design": {"channel": "BiOBr", "contact": "Pt", "face": "(100)"}, "system": "monolayer BiOBr on Pt(100)", "channel": "BiOBr", "contact": "Pt", "contact_structure": "fcc", "contact_face": "(100)", "method": "One unstrained sheet on a slab of the contact, relaxed in r²SCAN+rVV10 by our DFT code, with 0.1 eV of Gaussian smearing, from a structure that the learned potential PET-MAD had chosen and relaxed. The Fermi level and the electrostatic potential are from r²SCAN+rVV10 single points in our DFT code. The work of separation is from r²SCAN+rVV10 single points on the whole and its two parts, in our DFT code. The free sheet's HSE06 band edges, from our DFT code, with spin–orbit shifts from HSE06 runs with and without the coupling in our DFT code, are placed by the electrostatic potential at the sheet's innermost atoms. The values are the cells' weighted mean. The check against measurements used spin–orbit shifts from r²SCAN+rVV10 in VASP, and wasn't repeated with the shifts that are used here.", "check_against_measurements": {"summary": "Against published spectra of 18 monolayers on clean conductors (such as those of Bruix et al.), hole barriers were 0.20 eV off (root mean square, and 0.64 at worst), and the change from one channel to another 0.13 eV off, while three monolayer transistors' electron barriers (Xing et al. and Liu et al.) were 0.16 to 0.63 eV under the calculated ones. The change from one contact to another is much less sure: in those spectra it was 0.23 eV off, no better than predicting no change (0.20), and in devices, mostly of thicker flakes that were calculated as one sheet, it was 0.34 eV off against 0.42, a gain that rests on one laboratory's series, with only 5 of 14 large calculated changes measured at half their size or more. One more measured contact gave no result, as its relaxation didn't settle. A later comparison, with one spectrum each of MoSSe, WSSe, PtTe₂, phosphorene, arsenene and PbI₂ (such as that of Sakano et al.), was worse: their hole barriers were 0.38 eV off (0.73 for phosphorene), and a change of channel 0.41 eV, against 0.73 for predicting none. Beyond those, only the dichalcogenides of Mo and W, PtSe₂, InSe and GaSe were compared. The other properties, the metallic compounds and most of the other contacts weren't.", "properties": {"electron barrier": {"bar": "missed, with an error of 0.23 eV in a change of contact in spectra, against 0.20 for predicting no change, though it met the bar in devices and, over all the spectra, for a change of channel", "least_change_taken_as_resolved": "0.45 eV"}, "hole barrier": {"bar": "missed, with an error of 0.23 eV in a change of contact in spectra, against 0.20 for predicting no change, though it met the bar in devices and, over all the spectra, for a change of channel", "least_change_taken_as_resolved": "0.45 eV"}}, "failed": {"a barrier's change between two contacts, against spectra": "an error in a change of 0.23 eV, against a bar of 0.40 and 0.20 for predicting no change, though it beat that against devices"}}, "limits": "This is an ideal, clean and static contact to an undoped sheet, unlike a metal that is evaporated straight onto one. The free sheet's edges are moved rigidly, which leaves out the contact's screening of the gap and the mixing of their states. Barriers read from transistors can be far lower. Only pure Fe, Co and Ni have spin, and no charge density wave is looked for, though a contact's free top layer can relax into one. The sheet can shift one thin slab's work function by up to about 0.3 eV.", "caution": "Some of these results are doubtful; see the notes after them.", "definitions": "The electron barrier is the sheet's conduction edge less the Fermi level, and the hole barrier the Fermi level less its valence edge. The spacing is between the two facing planes of atoms. The work of separation parts the two without letting either relax.", "free_sheet": {"structure": "matlockite type", "lattice_A": [3.898, 3.898], "ionisation_energy_eV": 7.879, "electron_affinity_eV": 4.886}, "values": {"electron_barrier_eV": -0.269, "hole_barrier_eV": 3.262, "work_function_of_slab_underside_eV": 5.829, "vacuum_level_change_on_adding_sheet_eV": -1.183, "rigid_work_of_separation_J_per_m2": 0.712, "spacing_between_outer_planes_A": 2.603}, "cells": [{"contact_thickness": "5 planes", "contact_strains": [-0.0067, -0.0067], "area_A2": 15.2, "weight": 0.5, "values": {"electron_barrier_eV": -0.268, "hole_barrier_eV": 3.262, "work_function_of_slab_underside_eV": 5.818, "vacuum_level_change_on_adding_sheet_eV": -1.17, "rigid_work_of_separation_J_per_m2": 0.716, "spacing_between_outer_planes_A": 2.598}, "largest_force_eV_per_A": 0.008, "structure_from_learned_potential": {"cell_A": [[3.898, 0.0, 0.0], [0.0, 3.898, 0.0], [0.0, 0.0, 30.293]], "symbols": ["Bi", "Br", "Bi", "O", "O", "Br", "Pt", "Pt", "Pt", "Pt", "Pt", "Pt", "Pt", "Pt", "Pt", "Pt"], "positions_A": [[3.885, -0.003, 21.694], [5.83, 1.944, 23.293], [5.833, 1.944, 19.187], [3.886, 1.945, 20.423], [5.834, -0.005, 20.422], [3.892, -0.006, 17.542], [1.952, 1.951, 14.885], [0.006, 0.004, 14.983], [0.0, 1.949, 12.951], [1.949, 0.0, 12.951], [1.949, 1.949, 10.947], [0.0, 0.0, 10.947], [0.0, 1.949, 8.945], [1.949, 0.0, 8.945], [1.949, 1.949, 7.0], [0.0, 0.0, 7.0]]}, "structure_after_dft": {"cell_A": [[3.898, 0.0, 0.0], [0.0, 3.898, 0.0], [0.0, 0.0, 30.293]], "symbols": ["Bi", "Br", "Bi", "O", "O", "Br", "Pt", "Pt", "Pt", "Pt", "Pt", "Pt", "Pt", "Pt", "Pt", "Pt"], "positions_A": [[3.888, -0.003, 21.588], [5.837, 1.946, 23.176], [5.837, 1.946, 19.076], [3.888, 1.946, 20.328], [5.837, -0.003, 20.328], [3.888, -0.003, 17.526], [1.952, 1.951, 14.88], [0.004, 0.003, 14.976], [0.0, 1.949, 12.96], [1.949, 0.0, 12.96], [1.949, 1.949, 10.996], [0.0, 0.0, 10.996], [0.0, 1.949, 9.034], [1.949, 0.0, 9.034], [1.949, 1.949, 7.1], [0.0, 0.0, 7.1]]}}, {"contact_thickness": "6 planes", "contact_strains": [-0.0067, -0.0067], "area_A2": 15.2, "weight": 0.5, "values": {"electron_barrier_eV": -0.269, "hole_barrier_eV": 3.263, "work_function_of_slab_underside_eV": 5.839, "vacuum_level_change_on_adding_sheet_eV": -1.195, "rigid_work_of_separation_J_per_m2": 0.708, "spacing_between_outer_planes_A": 2.608}, "largest_force_eV_per_A": 0.009, "structure_from_learned_potential": {"cell_A": [[3.898, 0.0, 0.0], [0.0, 3.898, 0.0], [0.0, 0.0, 32.314]], "symbols": ["Bi", "Br", "Bi", "O", "O", "Br", "Pt", "Pt", "Pt", "Pt", "Pt", "Pt", "Pt", "Pt", "Pt", "Pt", "Pt", "Pt"], "positions_A": [[3.889, -0.006, 23.715], [5.834, 1.941, 25.314], [5.836, 1.942, 21.209], [3.889, 1.943, 22.444], [5.837, -0.007, 22.443], [3.89, -0.006, 19.56], [1.951, 1.951, 16.901], [0.005, 0.004, 17.0], [0.0, 1.949, 14.968], [1.949, 0.0, 14.968], [1.949, 1.949, 12.96], [0.0, 0.0, 12.96], [0.0, 1.949, 10.952], [1.949, 0.0, 10.952], [1.949, 1.949, 8.945], [0.0, 0.0, 8.945], [0.0, 1.949, 7.0], [1.949, 0.0, 7.0]]}, "structure_after_dft": {"cell_A": [[3.898, 0.0, 0.0], [0.0, 3.898, 0.0], [0.0, 0.0, 32.314]], "symbols": ["Bi", "Br", "Bi", "O", "O", "Br", "Pt", "Pt", "Pt", "Pt", "Pt", "Pt", "Pt", "Pt", "Pt", "Pt", "Pt", "Pt"], "positions_A": [[3.89, -0.005, 23.598], [5.84, 1.944, 25.185], [5.84, 1.944, 21.088], [3.891, 1.944, 22.338], [5.84, -0.005, 22.338], [3.89, -0.005, 19.536], [1.952, 1.951, 16.869], [0.004, 0.003, 16.986], [0.0, 1.949, 14.963], [1.949, 0.0, 14.963], [1.949, 1.949, 12.988], [0.0, 0.0, 12.988], [0.0, 1.949, 11.01], [1.949, 0.0, 11.01], [1.949, 1.949, 9.043], [0.0, 0.0, 9.043], [0.0, 1.949, 7.11], [1.949, 0.0, 7.11]]}}], "notes_on_the_results": {"notes": ["in the slab's own method the sheet's conduction edge lies at −0.09 eV from the Fermi level, so with 0.1 eV of smearing electrons enter that band and hold the Fermi level there; the electron barrier uses HSE06's edge with its spin–orbit shift, which lies at −0.18 eV from that one", "a negative electron barrier means that there is none, and its size is overstated, by up to 0.18 eV, since in the slab's own method, which has no spin–orbit coupling, that band begins to fill so much later", "some of the sheet's atoms lie about a bond's length from the contact's, so mixed states may lie in its gap"]}, "run_times": ["starting structure from the learned potential PET-MAD, 2 runs (16 to 18 atoms): 18 to 26 s each on 16 vCPUs (AMD EPYC, Intel Xeon).", "r²SCAN+rVV10 relaxation in our DFT code, 2 runs (16 to 18 atoms): 49 to 50 s each on 16 vCPUs (AMD EPYC).", "r²SCAN+rVV10 single point in our DFT code, 2 runs (16 to 18 atoms): 43 to 49 s each on 16 vCPUs (AMD EPYC).", "r²SCAN+rVV10 single points on the whole and its two parts in our DFT code, 2 runs (16 to 18 atoms): 24 to 52 s each on 16 vCPUs (AMD EPYC, Intel Xeon).", "HSE06 run on the free sheet of BiOBr for its spin–orbit shifts, without the coupling, started from r²SCAN, in our DFT code (6 atoms): 557 s on 16 vCPUs (Intel Xeon).", "HSE06 run on the free sheet of BiOBr for its spin–orbit shifts, with the coupling, started from r²SCAN, in our DFT code (6 atoms): 3,389 s on 16 vCPUs (Intel Xeon)."]}